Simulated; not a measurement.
{"formula": "Tb2Pd2In", "space_group": "P4/mbm", "property": "orbital make-up of the electronic states", "method": {"name": "r²SCAN, with Löwdin's projections of the states", "program": "our DFT code", "known_error": "In our tests on 61 crystals, our DFT code and VASP agreed within 0.05 eV on a centre and 1 point on a share nine times in ten, but another choice of orbitals often changes a share by 10 to 60% of itself, and typically moves a centre by 0.1 eV, or by 0.3 for an early metal's d and 0.7 for a metal's p."}, "notes": ["Our DFT code projects the states on free atoms' orbitals, made orthogonal by Löwdin's method, and our own script averages over energy, so counts and shares are approximate.", "A shell's centre is the mean energy of the middle 80% of its filled states, over all its element's atoms, and its marks are the means around their 10% and 90% points. Its count includes its share of the bonds, so a formally empty shell has one too.", "Energies are from the Fermi level, and states are counted down to −12 eV, or −17 for Tb 5d, In 5s and In 5p. A shell may have gaps between its marks, so its centre is a mean and needn't be a level. Weight in a distant band can pull a mark far out, and the centre too.", "Densities of states are of both spins, and are converged to about 5%, except beside narrow peaks and in dips. Those at the Fermi level are averaged over about 0.1 eV, so beside a steep edge they take in its tail.", "The rest of the states lies in shells that aren't named, such as most elements' outer s, or in no orbital, as between the atoms. Most metals' empty p shells aren't projected on, so their neighbours' counts and shares take in part of that weight.", "The d shell of Tb is wide enough to take in part of the neighbours' states, so its weight in the filled states and at the Fermi level can be too high.", "These states are calculated without spin–orbit coupling, which would split In 5p.", "The remaining notes are on the crystal's structure and ground state.", "Tb is calculated as trivalent, with its 4f electrons held in the core, so their moment and levels are left out. Its PAW file is pslibrary's, regenerated with an added f projector that was set by agreement with VASP."], "caution": "The crystal's structure or ground state is in some doubt; see the notes after the results.", "structure": {"cell": {"a": 7.705, "c": 3.702}, "sites": [["Tb", "4g", 0.1743, 0.6743, 0], ["Pd", "4h", 0.3723, 0.8723, 0.5], ["In", "2b", 0, 0, 0.5]], "relaxed_in": "r²SCAN", "starting_structure": "a calculated one from the Materials Project"}, "values": {"filled_shells": {"Tb 5d": {"electrons_per_atom": 2.0, "centre_eV": -2.46, "lower_mark_eV": -4.9, "upper_mark_eV": -0.3}, "Pd 4d": {"electrons_per_atom": 9.3, "centre_eV": -3.43, "lower_mark_eV": -4.3, "upper_mark_eV": -2.3}, "In 5s": {"electrons_per_atom": 1.2, "centre_eV": -5.66, "lower_mark_eV": -7.1, "upper_mark_eV": -1.9}, "In 5p": {"electrons_per_atom": 2.3, "centre_eV": -2.17, "lower_mark_eV": -4.6, "upper_mark_eV": -0.3}}, "states_at_the_fermi_level_per_eV_per_atom": 0.5, "mean_states_per_eV_per_atom_in_ranges_from_the_fermi_level": {"−1.5 to 0 eV": 0.49, "−0.3 to 0 eV": 0.55, "0 to 0.3 eV": 0.51, "0 to 1.5 eV": 0.53}, "shares_at_the_fermi_level_percent": {"Tb 5d": 49, "In 5p": 23, "Pd 4d": 10, "In 5s": 1, "the rest": 16}, "states_at_the_fermi_level_per_eV_per_atom_of_its_element": {"Tb 5d": 0.62, "Pd 4d": 0.12, "In 5s": 0.035, "In 5p": 0.59}}, "ground_state": {"method": "r²SCAN", "program": "our DFT code", "energy_above_hull_meV_per_atom": 0, "magnetic_order_without_4f_moments": "none"}, "notes_on_the_results": {"notes": ["Within 1.5 eV of the Fermi level the density of states, per eV and atom and averaged over about 0.1 eV, is highest (0.69) at +0.35 eV. Within 1.5 eV of the Fermi level it is lowest (0.36) at the upper end of that range.", "The remaining notes are on the crystal's structure and ground state.", "Learned potentials relaxed some other structures of this formula and put them higher, and DFT didn't calculate them, so one may still be lower."]}, "run_times": {"this_property": ["Our DFT code, r²SCAN single point with density of states (10 atoms, 250 k-points, 1,458-point k-mesh for the density of states): 25 s on 16 vCPUs (AMD EPYC)."]}}